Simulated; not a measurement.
{"material": "amorphous SiO₂/largely crystalline HfO₂ with an oxide layer of 75% V and 25% Mg", "family": "dipole layers between amorphous silica and largely crystalline hafnia", "design": {"dopant": "Mg", "codopant": "V", "share": 75}, "added_cations_1e14_per_cm2": {"Mg": 1.81, "V": 5.44}, "method": "Learned potentials made this structure. NEP89 quenched the two films, and PET-MAD relaxed them, and then, with every mass set to 25 u, melted the middle of the stack at 5000 K, held it at 3200 K for 4.5 ps, cooled it to 1400 K in 9 ps and then to 100 K, and relaxed it. r²SCAN at 500 eV (PAW, Γ point, dipole correction) then relaxed it for up to 12 steps, towards 0.12 eV/Å. Atoms tagged 0 stayed where the potentials put them, and those tagged 2 moved as one body. The undoped stacks' and crystalline oxides' values were calculated beforehand in the DFT code, with the same PAW files. A threshold shift is the vacuum step of a blank, which is the same stack with a layer of HfO₂, less this stack's.", "check_against_measurements": "This method missed its check: for six elements, differences between mean shifts were 0.32 V off, where 0.25 was allowed and predicting no change gives 0.44. That supports a large change's direction, and not its size. The other quantities are unchecked. No measured shift was compared for V.", "limits": "There is no silicon channel, gate metal or fixed charge, and the layer was put at the interface by hand. The potentials have no explicit long-range electrostatics. PET-MAD's energies favour large dipoles more than r²SCAN's do, so it probably exaggerates differences between layers. The slab's free faces can set its gap. The melt's height is fixed by an assumed volume for each oxide, which the added thickness mostly repeats.", "note": "This is one small glass. Its step scatters from glass to glass by 0.6 to 1.2 V, depending on the layer, so only the mean of many is a prediction. A state's shares are as the DFT code divides it among the atoms, and another division would give other shares.", "zero_of_the_shifts": "The blank only adds HfO₂ to HfO₂, which should shift nothing, yet its vacuum step lies 0.26 ± 0.05 V from that of the stack with no layer, for an unknown cause. So the zero of these shifts is unsure by about that much, and those from the blank were mostly more negative than the measured ones. This layer's mean shift is negative from the blank and positive from the stack with no layer, so the calculation doesn't show which way it moves a threshold.", "threshold_shift_of_all_cells_V": {"mean": -0.154, "standard_error": 0.07, "cells": 122, "mean_from_the_stack_with_no_layer": 0.121}, "r2SCAN": {"vacuum_step_hafnia_less_silica_eV": -2.432, "slab_gap_eV": 2.006, "highest_filled_state_shares": {"O": 0.94, "Si": 0.04, "Hf": 0.0, "V": 0.0, "Mg": 0.01}, "lowest_empty_state_shares": {"O": 0.26, "Si": 0.0, "Hf": 0.04, "V": 0.7, "Mg": 0.0}, "threshold_shift_V": 0.046, "largest_force_left_eV_per_angstrom": 0.232, "dopants": {"Mg": {"effective_coordination_number": 3.64, "oxygen_bond_angstrom": 1.968, "share_of_its_oxygens_on_Si": 0.5, "share_of_its_oxygens_on_Hf": 0.38}, "V": {"effective_coordination_number": 3.8, "oxygen_bond_angstrom": 1.721, "share_of_its_oxygens_on_Si": 0.05, "share_of_its_oxygens_on_Hf": 0.77}}, "Si_O_Si_bridges": 44, "oxygens_on_one_Si": 8, "O_O_bonds": 0}, "structure_from_the_learned_potentials": {"cell_angstrom": [10.5, 10.5, 30.0], "elements": "O Si Si Si O O O Si O O O Si Si O Si O Si Si Si O Si O O Si O O O Si Si O O O O O Si O O Si O O Si O O O O Si O O Si O O O O Si O Si O O O Si Si O O Si O O O O O O O O Hf O O Hf O O O O Hf O O Hf Hf O Hf O O O Hf O Hf O O O O O Hf O Hf O O O Hf O O Hf O O Hf Hf O O Hf O O O O Hf Hf O O O O Hf O Hf O O Hf O O O Hf O O O Hf O Hf O O Hf V O O O V O V O O O O O Mg O O V Mg O O O O O O V V", "tags": "1110001111100100011011100101100111000101100000110010101100000111001000012121221112122112221111122121211122121111212222112211112222121122222211211111111111111111111111111", "positions_angstrom": [[4.671, 2.774, 12.298], [4.303, 4.243, 11.701], [6.414, 7.399, 9.488], [1.159, 3.825, 6.263], [6.919, 7.622, 6.279], [6.469, 1.469, 6.5], [10.229, 4.161, 10.202], [9.141, 3.61, 11.255], [4.693, 2.242, 17.129], [8.391, 9.854, 13.635], [5.75, 9.577, 13.255], [8.874, 3.632, 6.588], [10.361, 4.846, 8.764], [6.724, 1.504, 13.504], [3.841, 4.795, 6.067], [1.033, 4.197, 7.85], [7.846, 0.888, 7.177], [8.186, 1.032, 10.274], [4.067, 9.276, 10.338], [4.77, 3.497, 5.668], [7.068, 5.716, 11.982], [9.778, 0.804, 10.331], [2.933, 8.248, 10.934], [8.081, 8.376, 7.162], [1.217, 0.791, 8.5], [8.41, 4.803, 12.026], [1.856, 8.238, 7.68], [5.272, 2.2, 13.658], [0.508, 10.472, 9.724], [8.982, 2.022, 6.882], [10.392, 9.069, 9.132], [5.76, 4.92, 11.581], [5.398, 8.401, 10.206], [9.814, 7.012, 15.01], [2.26, 1.358, 7.397], [3.602, 4.779, 7.666], [3.718, 9.927, 8.89], [4.659, 3.584, 16.285], [2.317, 4.683, 5.474], [8.044, 2.627, 10.603], [4.27, 10.217, 13.006], [7.567, 8.204, 8.722], [1.594, 2.268, 6.248], [10.159, 4.002, 5.637], [4.715, 6.122, 5.745], [6.066, 3.047, 6.551], [3.338, 5.043, 12.671], [7.348, 0.167, 11.336], [0.318, 7.854, 8.156], [0.245, 6.421, 8.93], [1.449, 10.255, 11.022], [8.157, 9.908, 6.621], [4.204, 1.009, 14.02], [4.162, 3.597, 8.608], [10.04, 2.793, 12.368], [7.124, 10.472, 12.96], [7.372, 3.883, 6.027], [3.384, 2.216, 8.209], [7.768, 0.681, 8.763], [3.17, 9.232, 7.514], [5.41, 7.195, 6.755], [3.877, 3.978, 10.142], [7.236, 6.696, 10.697], [1.868, 8.968, 11.973], [5.585, 6.609, 8.27], [2.811, 0.039, 6.621], [4.268, 10.496, 11.393], [9.612, 7.793, 7.035], [8.996, 4.578, 7.911], [4.389, 8.449, 6.823], [5.712, 3.369, 8.123], [6.934, 6.265, 13.513], [4.217, 10.499, 24.097], [10.375, 8.046, 17.456], [5.689, 10.5, 22.712], [3.335, 10.376, 20.432], [2.924, 8.756, 24.469], [8.209, 6.998, 22.518], [9.467, 8.287, 20.235], [7.122, 8.642, 20.986], [8.46, 3.639, 20.444], [8.213, 3.499, 22.519], [9.936, 0.086, 19.266], [4.217, 3.499, 24.1], [6.801, 5.252, 23.003], [7.255, 7.505, 16.449], [3.017, 3.774, 20.373], [5.684, 7.0, 22.71], [0.118, 1.749, 24.52], [0.118, 8.75, 24.522], [3.614, 7.882, 16.771], [7.447, 6.836, 19.04], [5.97, 1.996, 18.687], [7.269, 9.649, 18.547], [10.075, 2.634, 20.211], [2.964, 0.0, 22.511], [5.365, 8.748, 24.525], [1.624, 8.682, 20.875], [9.469, 3.499, 24.1], [5.342, 3.401, 14.794], [1.551, 5.254, 22.998], [4.872, 0.713, 19.657], [9.953, 2.888, 17.483], [2.045, 7.002, 15.656], [1.554, 1.751, 22.997], [0.433, 7.002, 22.707], [5.11, 7.157, 18.195], [6.804, 1.749, 23.005], [7.373, 1.636, 20.53], [2.116, 1.812, 20.734], [5.905, 5.298, 19.109], [8.163, 10.183, 20.304], [5.689, 3.5, 22.713], [6.944, 5.256, 20.928], [1.553, 8.752, 22.995], [0.438, 0.001, 22.706], [0.116, 5.251, 24.522], [5.362, 5.251, 24.526], [1.291, 1.234, 13.997], [1.341, 3.691, 16.727], [9.467, 7.0, 24.099], [8.215, 10.493, 22.519], [7.321, 3.744, 18.818], [4.245, 8.655, 20.568], [0.35, 5.375, 17.012], [0.78, 1.67, 19.016], [2.962, 3.502, 22.516], [9.472, 10.497, 24.099], [8.175, 5.252, 24.473], [8.178, 1.752, 24.474], [0.63, 8.886, 19.098], [2.922, 5.256, 24.469], [1.974, 10.428, 18.911], [7.419, 1.819, 17.064], [6.802, 8.75, 23.003], [2.957, 7.009, 22.513], [0.436, 3.502, 22.707], [2.925, 1.752, 24.468], [4.214, 7.002, 24.098], [5.366, 1.749, 24.525], [3.052, 7.13, 20.388], [0.746, 3.774, 14.71], [8.175, 8.749, 24.476], [6.55, 5.969, 15.411], [8.542, 2.87, 16.439], [4.252, 5.571, 20.215], [2.389, 7.652, 18.482], [0.645, 8.221, 12.594], [1.622, 0.213, 15.534], [5.273, 9.208, 16.874], [0.366, 6.918, 16.259], [2.836, 9.668, 16.121], [9.236, 2.053, 14.982], [9.377, 5.583, 20.434], [4.884, 3.421, 19.556], [1.841, 5.314, 20.877], [3.147, 5.734, 14.418], [5.547, 4.769, 17.0], [2.873, 9.414, 13.261], [0.072, 2.437, 13.953], [9.819, 8.684, 13.869], [4.644, 6.71, 15.389], [3.163, 4.203, 15.976], [7.952, 4.379, 15.91], [1.99, 3.397, 18.628], [0.306, 9.781, 15.443], [1.398, 1.512, 16.732], [8.36, 6.934, 20.509], [6.424, 8.358, 17.719]]}, "structure_after_r2SCAN": {"cell_angstrom": [10.5, 10.5, 30.0], "elements": "O Si Si Si O O O Si O O O Si Si O Si O Si Si Si O Si O O Si O O O Si Si O O O O O Si O O Si O O Si O O O O Si O O Si O O O O Si O Si O O O Si Si O O Si O O O O O O O O Hf O O Hf O O O O Hf O O Hf Hf O Hf O O O Hf O Hf O O O O O Hf O Hf O O O Hf O O Hf O O Hf Hf O O Hf O O O O Hf Hf O O O O Hf O Hf O O Hf O O O Hf O O O Hf O Hf O O Hf V O O O V O V O O O O O Mg O O V Mg O O O O O O V V", "tags": "1110001111100100011011100101100111000101100000110010101100000111001000012121221112122112221111122121211122121111212222112211112222121122222211211111111111111111111111111", "positions_angstrom": [[5.35, 2.883, 12.081], [4.402, 4.171, 11.68], [6.421, 7.394, 9.465], [1.159, 3.825, 6.263], [6.919, 7.622, 6.279], [6.469, 1.469, 6.5], [10.166, 4.194, 10.213], [9.06, 3.577, 11.205], [4.985, 2.03, 16.92], [8.351, 9.528, 13.618], [5.703, 9.586, 13.229], [8.874, 3.632, 6.588], [10.361, 4.846, 8.764], [6.938, 1.354, 13.569], [3.841, 4.795, 6.067], [1.033, 4.197, 7.85], [7.846, 0.888, 7.177], [8.192, 0.969, 10.271], [4.125, 9.3, 10.324], [4.77, 3.497, 5.668], [7.006, 5.773, 11.93], [9.786, 0.775, 10.349], [3.041, 8.299, 11.042], [8.081, 8.376, 7.162], [1.217, 0.791, 8.5], [8.176, 4.662, 11.965], [1.856, 8.238, 7.68], [5.592, 2.233, 13.516], [0.507, 10.47, 9.702], [8.982, 2.022, 6.882], [10.392, 9.069, 9.132], [5.482, 5.376, 11.69], [5.447, 8.418, 10.213], [9.993, 6.649, 14.828], [2.26, 1.358, 7.397], [3.602, 4.779, 7.666], [3.718, 9.927, 8.89], [4.89, 3.41, 16.156], [2.317, 4.683, 5.474], [8.013, 2.557, 10.552], [4.31, 10.357, 12.926], [7.567, 8.204, 8.722], [1.594, 2.268, 6.248], [10.159, 4.002, 5.637], [4.715, 6.122, 5.745], [6.066, 3.047, 6.551], [3.269, 4.472, 12.741], [7.396, 0.075, 11.346], [0.318, 7.854, 8.156], [0.245, 6.421, 8.93], [1.486, 10.259, 10.972], [8.157, 9.908, 6.621], [4.313, 1.235, 13.804], [4.162, 3.597, 8.608], [9.976, 2.805, 12.324], [7.18, 10.318, 12.959], [7.372, 3.883, 6.027], [3.384, 2.216, 8.209], [7.768, 0.681, 8.763], [3.17, 9.232, 7.514], [5.41, 7.195, 6.755], [3.942, 3.936, 10.148], [7.294, 6.654, 10.612], [1.898, 9.029, 11.959], [5.585, 6.609, 8.27], [2.811, 0.039, 6.621], [4.306, 10.574, 11.322], [9.612, 7.793, 7.035], [8.996, 4.578, 7.911], [4.389, 8.449, 6.823], [5.712, 3.369, 8.123], [7.112, 6.324, 13.459], [4.457, 10.163, 23.877], [10.56, 7.794, 17.206], [5.929, 10.164, 22.492], [3.513, 10.049, 20.205], [3.164, 8.42, 24.249], [8.45, 6.662, 22.298], [9.708, 7.958, 19.996], [7.379, 8.287, 20.757], [8.692, 3.314, 20.235], [8.453, 3.163, 22.299], [10.128, -0.23, 19.042], [4.457, 3.163, 23.88], [7.041, 4.916, 22.783], [7.476, 7.283, 16.284], [3.28, 3.437, 20.145], [5.924, 6.664, 22.49], [0.358, 1.413, 24.3], [0.358, 8.414, 24.302], [3.805, 7.654, 16.558], [7.734, 6.485, 18.819], [6.21, 1.648, 18.501], [7.394, 9.481, 18.367], [10.273, 2.241, 20.101], [3.204, -0.336, 22.291], [5.605, 8.412, 24.305], [1.823, 8.374, 20.641], [9.709, 3.163, 23.88], [5.621, 3.43, 14.666], [1.791, 4.918, 22.778], [5.015, 0.395, 19.392], [10.22, 2.569, 17.406], [2.218, 6.758, 15.487], [1.794, 1.415, 22.776], [0.673, 6.667, 22.487], [5.359, 7.023, 18.014], [7.044, 1.413, 22.785], [7.556, 1.314, 20.336], [2.327, 1.474, 20.549], [6.174, 5.006, 18.91], [8.38, 9.87, 20.084], [5.929, 3.164, 22.493], [7.157, 4.912, 20.722], [1.793, 8.416, 22.775], [0.678, -0.335, 22.486], [0.356, 4.915, 24.302], [5.602, 4.915, 24.306], [1.284, 1.11, 13.666], [1.557, 3.363, 16.537], [9.707, 6.664, 23.879], [8.455, 10.157, 22.299], [7.602, 3.435, 18.572], [4.434, 8.331, 20.375], [0.58, 5.077, 16.887], [0.972, 1.37, 18.852], [3.202, 3.166, 22.295], [9.712, 10.161, 23.879], [8.416, 4.916, 24.253], [8.418, 1.416, 24.254], [0.841, 8.595, 18.85], [3.162, 4.92, 24.249], [2.162, 10.144, 18.664], [7.659, 1.504, 16.903], [7.043, 8.414, 22.783], [3.198, 6.673, 22.293], [0.677, 3.166, 22.487], [3.166, 1.417, 24.248], [4.454, 6.666, 23.878], [5.606, 1.413, 24.305], [3.244, 6.812, 20.163], [0.988, 3.655, 14.557], [8.416, 8.413, 24.256], [6.75, 5.744, 15.274], [8.742, 2.656, 16.403], [4.412, 5.265, 19.805], [2.594, 7.376, 18.26], [0.734, 8.206, 12.569], [1.854, -0.061, 15.135], [5.47, 9.014, 16.562], [0.547, 6.594, 16.083], [3.006, 9.409, 15.891], [9.433, 1.921, 14.932], [9.595, 5.233, 20.253], [5.192, 3.093, 19.431], [2.094, 4.969, 20.672], [3.257, 5.42, 14.354], [5.73, 4.592, 16.912], [2.856, 9.643, 13.278], [0.189, 2.372, 13.809], [9.82, 8.404, 13.811], [4.808, 6.438, 15.246], [3.38, 3.97, 15.889], [8.142, 4.159, 15.842], [2.247, 3.026, 18.436], [0.509, 9.556, 15.165], [1.67, 1.259, 16.327], [8.609, 6.622, 20.284], [6.585, 8.191, 17.466]]}, "run_times": ["melt and quench of 2 cells with the learned potential PET-MAD, 64 runs (169 atoms): 4,422 to 5,879 s each on 4 vCPUs (AMD EPYC).", "r²SCAN relaxation, 128 runs (169 atoms): 109 to 1,428 s each on 16 vCPUs (AMD EPYC, Intel Xeon).", "HSE06 single point, 4 runs (169 atoms): 686 to 1,022 s each on 16 vCPUs (AMD EPYC)."]}